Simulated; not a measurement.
{"formula": "In2HfF6", "space_group": "C2/m", "property": "band gap", "method": {"name": "HSE06, without phonons or spin–orbit coupling, but for the values that name the coupling", "program": "dft", "known_error": "In our tests on 31 oxides and halides of Zn, Cd, Ga, In, Ge, Sn or Sb, HSE06's gap was nearly always narrower than the measured one, by 0.55 eV on average."}, "notes": ["HSE06's band edges were sought on its k-mesh, at points where the ground state's bands lie at or near their edges, and where its own levels pointed to a narrower gap. So a place that symmetry doesn't fix is usually taken from those bands, and is only rough.", "The change that spin–orbit coupling makes to the gap is from HSE06 made self-consistent with it.", "Coordinates of k are in the reciprocal axes of the conventional cell."], "values": {"band_gap_eV": 3.24, "gap_type": "indirect", "valence_top_at": "Γ", "conduction_bottom_at": "near k = (0, 0.78, 0.5)", "least_direct_gap_eV": 3.74, "least_direct_gap_at": "zone-boundary point k = (0, 1, 0)", "band_gap_with_spin_orbit_eV": 3.23, "least_direct_gap_with_spin_orbit_eV": 3.72}, "structure": {"cell": {"a": 6.746, "b": 7.522, "c": 6.803, "beta": 109.48}, "sites": [["In", "4i", 0.3589, 0, 0.6681], ["Hf", "2a", 0, 0, 0], ["F", "4i", 0.3079, 0, 0.0276], ["F", "8j", 0.0498, 0.1858, 0.2201]], "relaxed_in": "r²SCAN+rVV10", "starting_structure": "a calculated one from the Alexandria database"}, "ground_state": {"method": "r²SCAN+rVV10", "program": "dft", "energy_above_hull_meV_per_atom": 63, "band_gap_eV": 2.68, "band_gap_with_spin_orbit_eV": 2.66, "magnetic_order": "none"}, "run_times": {"this_property": ["HSE06 single point with band energies, 2 runs (9 atoms): 10 s (30 k-points, bands at 2 k-points) and 16 s (63 k-points, bands at 8 k-points) on 16 vCPUs (AMD EPYC).", "HSE06+SOC single point with band energies (9 atoms, 30 k-points, bands at 2 k-points): 57 s on 16 vCPUs (AMD EPYC).", "Together these used 22 vCPU-minutes."]}}